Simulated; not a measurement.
{"series": "Capture at the (+4/+3) level of defects on a site of C in 4H-SiC", "what_changes": "the atom that is put in", "about": "These values are gathered from the members' own records, and the series may have further members that aren't given here. A pair of members is compared in the methods that have both. The methods disagree on it if two put it in opposite orders, each by more than any stated margin, and it's otherwise too close to tell if one is within that margin. Signs are counted likewise. A percentage is null where the mean size is within the margin. Agreement between methods doesn't show that they're right.", "quantities": [{"quantity": "the level above the valence band, in eV", "methods_and_checks": ["DFT, in supercells of 120 to 224 sites, with the screened hybrid HSE06, r²SCAN with 1/ε∞ of exact exchange (DD-r²SCAN), the middle-range hybrid HISS and plain r²SCAN. Each has its own band edges and its own curves, along the line between the two charges' minima. A small v is a vacancy. HSE06's levels passed their lab check, missing 55 measured ones, mostly in Si, Ge and GaN, by 0.13 eV on average (10% of the gap), while HISS's and r²SCAN's failed it. HSE06's differences within a host missed by 0.14 eV, nearly their own mean size, its only three in oxides were about 0.4 eV too shallow, and no gate oxide or silicon nitride was checked."], "members": [{"member": "Be_C", "note": "It lies on the quasi-cubic site of C. Its own record has further notes. In Be_C(+4), Be has left its site. In Be_C(+3), Be has left its site.", "HSE06": 0.74, "DD-r²SCAN": 0.81, "HISS": 1.07, "r²SCAN": 0.29}, {"member": "Al_C", "note": "It lies on the quasi-cubic site of C. Its own record has further notes. In Al_C(+4), Al has left its site. It's outside the gap in r²SCAN.", "HSE06": 0.37, "DD-r²SCAN": 0.48, "HISS": 0.69, "r²SCAN": -0.06}], "agreement": {"margin": 0.03, "all methods": {"on_each_member's_sign": {"agree": 1, "disagree": 1}, "on_each_pair's_order": {"agree": 1, "disagree": 0}}, "DD-r²SCAN against HSE06": {"on_each_member's_sign": {"agree": 2, "disagree": 0}, "on_each_pair's_order": {"agree": 1, "disagree": 0}, "mean_difference": 0.09, "mean_absolute_difference_as_percent_of_the_mean_size": 16.2, "mean_absolute_difference_in_changes_between_members_as_percent_of_their_mean_size": 10.8}, "HISS against HSE06": {"on_each_member's_sign": {"agree": 2, "disagree": 0}, "on_each_pair's_order": {"agree": 1, "disagree": 0}, "mean_difference": 0.325, "mean_absolute_difference_as_percent_of_the_mean_size": 58.6, "mean_absolute_difference_in_changes_between_members_as_percent_of_their_mean_size": 2.7}, "r²SCAN against HSE06": {"on_each_member's_sign": {"agree": 1, "disagree": 1}, "on_each_pair's_order": {"agree": 1, "disagree": 0}, "mean_difference": -0.44, "mean_absolute_difference_as_percent_of_the_mean_size": 79.3, "mean_absolute_difference_in_changes_between_members_as_percent_of_their_mean_size": 5.4}}}, {"quantity": "the mean of the two charges' relaxation energies, in eV", "methods_and_checks": ["DFT, in supercells of 120 to 224 sites, with the screened hybrid HSE06, r²SCAN with 1/ε∞ of exact exchange (DD-r²SCAN), the middle-range hybrid HISS and plain r²SCAN. Each has its own band edges and its own curves, along the line between the two charges' minima. A small v is a vacancy. These missed their lab check: 20 in HSE06, mostly in GaN, were too large by 0.17 eV on average (53% of their mean), as an offset and not a factor, though changes within a host were good to 28%."], "members": [{"member": "Be_C", "note": "It lies on the quasi-cubic site of C. Its own record has further notes. In Be_C(+4), Be has left its site. In Be_C(+3), Be has left its site.", "HSE06": 0.54, "DD-r²SCAN": 0.54, "HISS": 0.55, "r²SCAN": 0.5}, {"member": "Al_C", "note": "It lies on the quasi-cubic site of C. Its own record has further notes. In Al_C(+4), Al has left its site.", "HSE06": 0.94, "DD-r²SCAN": 0.94, "HISS": 1.07, "r²SCAN": 0.84}], "agreement": {"margin": 0.03, "all methods": {"on_each_member's_sign": {"agree": 2, "disagree": 0}, "on_each_pair's_order": {"agree": 1, "disagree": 0}}, "DD-r²SCAN against HSE06": {"on_each_member's_sign": {"agree": 2, "disagree": 0}, "on_each_pair's_order": {"agree": 1, "disagree": 0}, "mean_difference": 0.0, "mean_absolute_difference_as_percent_of_the_mean_size": 0.0, "mean_absolute_difference_in_changes_between_members_as_percent_of_their_mean_size": 0.0}, "HISS against HSE06": {"on_each_member's_sign": {"agree": 2, "disagree": 0}, "on_each_pair's_order": {"agree": 1, "disagree": 0}, "mean_difference": 0.07, "mean_absolute_difference_as_percent_of_the_mean_size": 9.5, "mean_absolute_difference_in_changes_between_members_as_percent_of_their_mean_size": 30.0}, "r²SCAN against HSE06": {"on_each_member's_sign": {"agree": 2, "disagree": 0}, "on_each_pair's_order": {"agree": 1, "disagree": 0}, "mean_difference": -0.07, "mean_absolute_difference_as_percent_of_the_mean_size": 9.5, "mean_absolute_difference_in_changes_between_members_as_percent_of_their_mean_size": 15.0}}}, {"quantity": "the classical barrier to capturing a hole, in eV, where the level is in the gap and the curves give one under 2.5", "methods_and_checks": ["DFT, in supercells of 120 to 224 sites, with the screened hybrid HSE06, r²SCAN with 1/ε∞ of exact exchange (DD-r²SCAN), the middle-range hybrid HISS and plain r²SCAN. Each has its own band edges and its own curves, along the line between the two charges' minima. A small v is a vacancy. These missed their lab check: half of 16 in HSE06 were 0.12 to 2.3 eV where the measured activation energy is under 0.09, so a high one doesn't show that the real capture is slow."], "members": [{"member": "Be_C", "note": "It lies on the quasi-cubic site of C. Its own record has further notes. In Be_C(+4), Be has left its site. In Be_C(+3), Be has left its site.", "HSE06": 0.01, "DD-r²SCAN": 0.03, "r²SCAN": 0.03}, {"member": "Al_C", "note": "It lies on the quasi-cubic site of C. Its own record has further notes. In Al_C(+4), Al has left its site."}]}]}